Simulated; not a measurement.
{"formula": "MgMn(SeO4)2", "space_group": "I-4m2", "property": "band gap and magnetic moments under pressure", "method": {"name": "r²SCAN+U (U = 1.7 eV on Mn), from cells of slightly less and more volume with the shape and atoms relaxed, at 0 K", "program": "dft", "known_error": "In our tests of r²SCAN on nine mostly stiff crystals without moments, the gap's dE/d ln V was on average 1.0 eV from the measured one and its dE/dP 7 meV per GPa, though a soft crystal's error per GPa can be many times that, and those tests say nothing of a magnet's slopes."}, "notes": ["The remaining notes are on the crystal's structure and ground state.", "In our tests on oxides of divalent Mn or Ni, the gap in r²SCAN with a U was mostly too narrow, by up to 1.8 eV.", "r²SCAN+U can choose the wrong magnetic order, or give one to a crystal that really has none."], "structure": {"cell": {"a": 6.832, "c": 6.079}, "sites": [["Mg", "2a", 0, 0, 0], ["Mn", "2c", 0, 0.5, 0.25], ["Se", "2b", 0, 0, 0.5], ["Se", "2d", 0, 0.5, 0.75], ["O", "8i", 0.1836, 0, 0.6754], ["O", "8i", 0.3134, 0, 0.079]], "relaxed_in": "r²SCAN+U (U = 1.7 eV on Mn)", "starting_structure": "a calculated one from the Alexandria database"}, "values": {"gap_slope_with_pressure_meV_per_GPa": -48.6, "gap_slope_with_log_volume_eV": 4.23, "least_direct_gap_slope_with_log_volume_eV": 4.32, "log_moment_slope_with_log_volume": 0.05, "hydrostatic_bulk_modulus_GPa": 87.0}, "ground_state": {"method": "r²SCAN+U", "program": "dft", "energy_above_hull_meV_per_atom": 98, "band_gap_eV": 3.07, "magnetic_order": "antiferromagnetic"}, "notes_on_the_results": {"notes": ["With 2% less and more volume (steps of 0.02 in ln V), and the shape and atoms relaxed, in the same magnetic order, the pressure changes by +1.88 and −1.60 GPa, which is a bulk modulus of 87.0 GPa. Each 1% of volume changes a by 0.48% and c by 0.03%.", "The r²SCAN+U gap changes by −87 meV when squeezed and by +82 meV when stretched, so dE/d ln V is 4.23 eV and dE/dP is −48.6 meV per GPa.", "The least direct gap changes by −89 meV when squeezed and by +84 meV when stretched, so its dE/d ln V is 4.32 eV and its dE/dP is −49.7 meV per GPa.", "The integral of the spin density's size, which is 0.41 μB per atom, changes by −0.10% when squeezed and by +0.09% when stretched, so d ln m/d ln V is 0.05."]}, "run_times": {"this_property": ["r²SCAN+U relaxation in a fixed cell, 6 runs (24 atoms, 144 k-points, spin-polarised): from 28 s (2 steps) to 44 s (4 steps) on 16 vCPUs (AMD EPYC), summing to 3.4 min.", "r²SCAN+U single point with band energies, 3 runs (24 atoms, 144 k-points, bands at 53 k-points, spin-polarised): 31 to 42 s each on 16 vCPUs (AMD EPYC), summing to 1.9 min.", "Together these used 85 vCPU-minutes."]}}